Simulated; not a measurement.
{"formula": "Y6As3TeS2", "space_group": "C2/m", "property": "electric field gradients and quadrupole couplings", "method": {"name": "r²SCAN", "program": "dft", "known_error": "In our tests on 74 crystals, 83 quadrupole couplings of various elements lay typically 10% from the measured ones, and within 25% four times in five, though small ones can be far off."}, "notes": ["The gradients are for atoms at rest. Vzz is the tensor's principal value of largest size. A coupling is the size of eQVzz/h, for the isotope's tabulated quadrupole moment Q (Stone, IAEA, INDC(NDS)-0833, 2021). A site's number counts its element's sites in the structure's order.", "Spin–orbit coupling is left out, which can move the gradients at and beside Te. In our tests it moved some heavy elements' by next to nothing, and Bi's in Bi₂Se₃ by over half."], "caution": "Some of these results are doubtful; see the notes after them.", "values": {"sites": {"Y1": {"Vzz_1e21_V_per_m2": -0.66, "asymmetry": 0.93}, "Y2": {"Vzz_1e21_V_per_m2": -2.58, "asymmetry": 0.11}, "Y3": {"Vzz_1e21_V_per_m2": 2.73, "asymmetry": 0.14}, "As1": {"Vzz_1e21_V_per_m2": 3.86, "asymmetry": 0.15, "Vzz_axis": "along a", "isotope": "75As", "quadrupole_coupling_size_MHz": 29.0, "highest_NQR_line_MHz": 14.6}, "As2": {"Vzz_1e21_V_per_m2": -2.14, "asymmetry": 0.86, "Vzz_axis": "towards a neighbouring Y", "isotope": "75As", "quadrupole_coupling_size_MHz": 16.1, "highest_NQR_line_MHz": 8.97}, "Te": {"Vzz_1e21_V_per_m2": 3.63, "asymmetry": 0.52}, "S": {"Vzz_1e21_V_per_m2": 0.63, "asymmetry": 0.53, "isotope": "33S", "quadrupole_coupling_size_MHz": 1.06, "highest_NQR_line_MHz": 0.557}}}, "structure": {"cell": {"a": 17.846, "b": 4.091, "c": 8.218, "beta": 103.29}, "sites": [["Y", "4i", 0.1671, 0, 0.0845], ["Y", "4i", 0.1752, 0, 0.5874], ["Y", "4i", 0.4983, 0, 0.2283], ["As", "2a", 0, 0, 0], ["As", "4i", 0.3361, 0, 0.6681], ["Te", "2c", 0, 0, 0.5], ["S", "4i", 0.3313, 0, 0.1642]], "relaxed_in": "r²SCAN", "starting_structure": "a calculated one from the Alexandria database"}, "ground_state": {"method": "r²SCAN", "program": "dft", "energy_above_hull_meV_per_atom": 38, "magnetic_order": "none"}, "notes_on_the_results": {"notes": ["By Löwdin's projections, As1's p orbital along the axis of Vzz holds 1.34 electrons, and the two across it 1.35 each on average; As2's p orbital along the axis of Vzz holds 1.36 electrons, and the two across it 1.36 each on average. These counts move charge from anions to cations, so they compare only between sites with like neighbours, and to about 0.03 electron. In our tests an imbalance of under 0.2 electron followed the gradient poorly.", "At Y1, Y2, Y3, Te and S, a coarser mesh of k-points may change the gradient by up to a quarter, or by 0.04 × 10²¹ V/m² where it is small.", "Where the asymmetry is near 1, Vzz's sign and axis say little."]}, "run_times": {"this_property": ["r²SCAN single point with electric field gradients, 2 runs (12 atoms): 11 s (288 k-points) and 24 s (756 k-points) on 16 vCPUs (AMD EPYC).", "r²SCAN single point (12 atoms, 288 k-points): 18 s on 16 vCPUs (AMD EPYC).", "Together these used 14 vCPU-minutes."]}}